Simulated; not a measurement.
{"formula": "CaLaCuSn", "space_group": "F-43m", "property": "optical response and colour of a metal", "method": {"name": "r²SCAN", "program": "dft", "known_error": "In our tests on 21 metals, its reflectance near 633 nm missed the measured one by 4 percentage points in the median, but by 19 to 28 in copper, TiN and AuAl₂, and in an earlier test by 38 in VN."}, "notes": ["The spectrum is that of independent particles, without local fields or spin–orbit coupling. The free electrons' damping isn't calculated, but taken as 0.1 eV. The transitions between bands are smeared by 0.1 eV, and their lifetimes, which would smooth peaks and dips, are left out.", "A reflectance is a flat surface's at normal incidence, and the colour is that of its mirror reflection in daylight. They and ε are means over polarisations. The film is free-standing and has that mean ε, and the sunlight is AM1.5G. The sphere is far smaller than the wavelength, and a value for a range is a mean over photon energy. The dip is the lowest clear local minimum from 390 to 750 nm, and its place is only rough.", "r²SCAN puts the filled d bands of Cu too high, so any transitions from them begin too low, in a true metal by some tenths of an eV. r²SCAN misplaces the f levels of La, so the transitions from or to them are unreliable.", "The lowest plasmon is taken as the first energy at which ε₁ rises through zero with an ε₂ under 2, or under 5 if that zero is sharp. The strongest peak of energy loss can lie far higher. Over 8 eV ε₁ often grazes zero, so the plasmon can be many eV wide, and another zero could have counted. Its energy hasn't been tested against measurement."], "structure": {"cell": {"a": 7.556}, "sites": [["Ca", "4a", 0, 0, 0], ["La", "4b", 0.5, 0.5, 0.5], ["Cu", "4c", 0.25, 0.25, 0.25], ["Sn", "4d", 0.75, 0.75, 0.75]], "relaxed_in": "r²SCAN", "starting_structure": "a calculated one from the Alexandria database"}, "values": {"unscreened_plasma_energy_of_free_electrons_eV": 2.8, "lowest_plasmon_eV": 11.62, "interband_onset_eV": null, "reflectance_percent": {"450 nm": 60, "550 nm": 55, "633 nm": 46, "650 nm": 44}, "permittivity_at_633_nm": {"ε1": 7.9, "ε2": 17}, "dip_in_reflectance": {"wavelength_nm": 680, "reflectance_percent": 43}, "interband_ε2": {"0.5 eV": 40, "0.75 eV": 18, "1 eV": 15, "1.25 eV": 24, "1.5 eV": 21, "2 eV": 18, "3 eV": 8.5, "5 eV": 6.1}, "colour_CIELAB": {"L*": 78, "a*": -5, "b*": -6, "C*": 7}, "sunlight_absorbed_by_an_opaque_piece_percent": 47, "daylight_through_a_10_nm_film_percent": 21, "absorption_of_a_small_sphere_in_water_um2_per_um3": {"400 to 700 nm": 17, "700 to 1350 nm": 6.6}, "mean_interband_ε2_from_800_to_2500_nm": 21}, "ground_state": {"method": "r²SCAN", "program": "dft", "energy_above_hull_meV_per_atom": 132, "magnetic_order": "none"}, "notes_on_the_results": {"notes": ["The mean ε₁ first rises through zero at 0.90 eV, but with an ε₂ of 17 that is too damped to count as a plasmon. The lowest zero that is sharp, or has little loss, is the plasmon at 11.62 eV.", "Up to 8 eV, the mean ε₂ of the transitions between bands has local peaks of 26 at 1.4 eV, 23 at 2.2 eV and 8.8 at 4.0 eV. It is already over 1 at 0.3 eV, the lowest energy that is looked at, so no onset is given. A clear window, in which it stays under 1 just above the plasmon, is looked for only where the plasmon lies under 5 eV.", "Between 0.5 and 5 eV, a small sphere of it in water absorbs with its most prominent peak at 3.36 eV, where its cross-section for each volume is 54 μm² per μm³ and ε is −2.0 + 6.3i. By 5 eV that cross-section has risen further, to 86. The sphere's plasmon needs ε₁ near −3.5 and a small ε₂."]}, "run_times": {"this_property": ["r²SCAN single point with independent-particle optics (4 atoms, 8×8×8 k-mesh, 76 bands, k·p interpolation between the k-points): 62 s on 4 vCPUs (Intel Xeon)."]}}